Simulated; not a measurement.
{"formula": "SeCl4", "space_group": "C2/c", "property": "relaxed structure and ground state", "method": {"name": "vdW-DF-cx", "program": "VASP 6.6.1", "in_general": "The crystal is relaxed with density functional theory in VASP, a plane-wave PAW code, using vdW-DF-cx, a nonlocal van der Waals functional, with spin. DFT starts from a learned potential's guess (PET-MAD or PET-OMat) where that lies near the starting structure, and from the starting structure too where the guess goes far. A few collinear magnetic orders are tried wherever a moment survives, and the relaxation keeps the starting symmetry unless such an order lowers it. All this is at 0 K, for perfectly ordered crystals, without zero-point energy, spin–orbit coupling or a Hubbard U. VASP gives the energies, forces and stresses, and our own optimiser moves the atoms and the cell, with the stress corrected for the finite cutoff."}, "structure": {"cell": {"a": 16.529, "b": 10.147, "c": 14.782, "beta": 116.61}, "sites": [["Se", "8f", 0.0011, 0.2334, 0.3894], ["Se", "8f", 0.1384, 0.4815, 0.8182], ["Cl", "8f", 0.0005, 0.4969, 0.873], ["Cl", "8f", 0.0007, 0.0149, 0.3751], ["Cl", "8f", 0.1096, 0.2461, 0.0655], ["Cl", "8f", 0.1139, 0.246, 0.544], ["Cl", "8f", 0.1263, 0.2619, 0.8098], ["Cl", "8f", 0.1255, 0.2497, 0.3125], ["Cl", "8f", 0.2374, 0.496, 0.7548], ["Cl", "8f", 0.2382, 0.4892, 0.9807]], "relaxed_in": "vdW-DF-cx", "starting_structure": "a measured one from the Crystallography Open Database", "before_relaxation": {"space_group": "C2/c", "cell": {"a": 16.548, "b": 9.81, "c": 15.029, "beta": 116.95}, "sites": [["Se", "8f", 0.0031, 0.2327, 0.3896], ["Se", "8f", 0.1404, 0.4714, 0.8175], ["Cl", "8f", 0.0012, 0.486, 0.8734], ["Cl", "8f", 0.0019, 0.0126, 0.3757], ["Cl", "8f", 0.1036, 0.2456, 0.0665], ["Cl", "8f", 0.114, 0.2448, 0.5376], ["Cl", "8f", 0.1299, 0.2492, 0.8092], ["Cl", "8f", 0.1309, 0.2475, 0.3143], ["Cl", "8f", 0.2363, 0.4841, 0.7573], ["Cl", "8f", 0.239, 0.4748, 0.9737]]}}, "values": {"volume_Å3_per_atom": 27.71, "density_g_per_cm3": 2.65, "formation_energy_eV_per_atom": -0.521, "band_gap_eV": 2.9, "least_direct_gap_eV": 2.96, "magnetic_order": "none"}, "measured": ["Measured at an unlisted temperature: a = 16.548 Å, b = 9.810 Å, c = 15.029 Å and β = 116.95° (Zeitschrift für Naturforschung B 36, 1516, 1981; COD 7221331). The relaxed volume is 1.9% larger. In the measured cell, the relaxed fractional coordinates put every atom within 0.18 Å of its measured place."], "notes_on_the_results": {"notes": ["Relaxed SeCl₄: space group C2/c, 40 atoms in the primitive cell, 27.71 Å³ per atom, 2.65 g/cm³", "Neighbours: Se1 and Se2 have 6 Cl (3 at 2.21 to 2.24 and 3 at 2.73 to 2.78 Å) [SeCl₃ trigonal pyramid]. Cl1 and Cl6 have 3 Se at 2.73 to 2.78 Å. Cl2, Cl3, Cl4, Cl5, Cl7 and Cl8 have 1 Se at 2.21 to 2.24 Å.", "The strongest bonds, judged by their lengths, form separate Se₄Cl₁₆ groups, and the shortest contact between those is Cl–Cl at 3.64 Å.", "Formation energy: −0.521 eV per atom, from trigonal Se (space group P3_121) and Cl₂ molecules.", "Magnetism: no moments survive from a start with parallel spins.", "Band gap (vdW-DF-cx): 2.90 eV, indirect, from a point near k = (0.75, 0, −0.55) to the zone-boundary point k = (0.5, 0.5, 0). The least direct gap is 2.96 eV, at the zone-boundary point k = (0.5, 0.5, 0). Here k is in the reciprocal axes of the conventional cell."]}, "run_times": {"this_calculation": ["The learned potential PET-MAD, first guess at the structure, which DFT may not use (40 atoms): 12 s on 4 vCPUs (AMD EPYC).", "VASP, vdW-DF-cx single point (40 atoms, 9 k-points, spin-polarised, light settings): 2.7 min on 32 vCPUs (AMD EPYC).", "The learned potential PET-OMat, finite-difference Hessian to precondition DFT's relaxation, 2 runs (40 atoms): 11 to 13 s each on 4 vCPUs (AMD EPYC).", "VASP, vdW-DF-cx relaxation, 2 runs (40 atoms): 9.6 min (18 k-points, 3 steps) and 13 min (9 k-points, 7 steps) on 32 vCPUs (Intel Xeon).", "VASP, vdW-DF-cx single point with band energies (40 atoms, 15 k-points, bands at 84 k-points): 14 min on 32 vCPUs (AMD EPYC).", "Together these used 21 vCPU-hours."]}}